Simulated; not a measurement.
{"formula": "LaYSe3", "space_group": "Pnma", "property": "infrared spectrum", "method": {"name": "r²SCAN+rVV10, from the harmonic vibrations at Γ and the Born charges, with the response to a field in r²SCAN", "program": "dft", "known_error": "In our tests of r²SCAN on 200 measured infrared and Raman lines of 41 crystals, half of the frequencies were within 1.6% and nine in ten within 7%, soft ones worst, but no intensity was compared with a measurement."}, "notes": ["By symmetry, the optical modes are 10Ag + 5B1g + 10B2g + 5B3g, seen in Raman spectra alone; 9B1u + 4B2u + 9B3u, seen in infrared spectra alone; and 5Au, seen in neither.", "Only a few kinds of bond are examined in naming a mode's motion, so it may also stretch others.", "The lines are at their harmonic, transverse frequencies. Stability away from Γ wasn't calculated. Intensities are areas, averaged over directions and for a mole of the formula as it's written. A relative one has the largest as 100, and is null where symmetry forbids the line. Brackets give the direction of the field that is absorbed. Only the main shares of the kinetic energy are given."], "caution": "The crystal's structure or ground state is in some doubt; see the notes after the results.", "structure": {"cell": {"a": 7.782, "b": 4.198, "c": 16.047}, "sites": [["La", "4c", 0.1396, 0.25, 0.2001], ["Y", "4c", 0.272, 0.25, 0.9567], ["Se", "4c", 0.0099, 0.25, 0.3951], ["Se", "4c", 0.1526, 0.25, 0.7846], ["Se", "4c", 0.3742, 0.25, 0.5602]], "relaxed_in": "r²SCAN+rVV10", "starting_structure": "a calculated one from the Alexandria database"}, "values": {"infrared_active_lines": 22, "strongest_line_cm-1": 162, "its_intensity_km_per_mol": 603, "total_intensity_km_per_mol": 1679, "highest_polar_longitudinal_frequency_cm-1": 237, "lines": [{"frequency_cm-1": 46, "symmetry": "Ag", "relative_intensity": null, "raman_active": true, "kinetic_energy": "La 62%, Se 33%"}, {"frequency_cm-1": 48, "symmetry": "Au", "relative_intensity": null, "raman_active": false, "kinetic_energy": "Se 55%, Y 38%"}, {"frequency_cm-1": 51, "symmetry": "B1u (∥ c)", "relative_intensity": 0, "raman_active": false, "kinetic_energy": "Se 59%, Y 38%"}, {"frequency_cm-1": 51, "symmetry": "B1g", "relative_intensity": null, "raman_active": true, "kinetic_energy": "La 59%, Se 40%"}, {"frequency_cm-1": 69, "symmetry": "B3u (∥ a)", "relative_intensity": 2, "raman_active": false, "kinetic_energy": "Se 41%, La 40%, Y 19%"}, {"frequency_cm-1": 73, "symmetry": "B2g", "relative_intensity": null, "raman_active": true, "kinetic_energy": "La 58%, Se 37%"}, {"frequency_cm-1": 77, "symmetry": "B2u (∥ b)", "relative_intensity": 0, "raman_active": false, "kinetic_energy": "Se 40%, La 34%, Y 26%"}, {"frequency_cm-1": 78, "symmetry": "Ag", "relative_intensity": null, "raman_active": true, "kinetic_energy": "La 59%, Se 21%, Y 19%"}, {"frequency_cm-1": 84, "symmetry": "B3u (∥ a)", "relative_intensity": 0, "raman_active": false, "kinetic_energy": "Se 48%, La 30%, Y 22%"}, {"frequency_cm-1": 84, "symmetry": "B3g", "relative_intensity": null, "raman_active": true, "kinetic_energy": "Y 41%, Se 39%, La 20%"}, {"frequency_cm-1": 86, "symmetry": "B1g", "relative_intensity": null, "raman_active": true, "kinetic_energy": "Y 53%, Se 43%"}, {"frequency_cm-1": 86, "symmetry": "B2g", "relative_intensity": null, "raman_active": true, "kinetic_energy": "Y 47%, Se 43%"}, {"frequency_cm-1": 95, "symmetry": "Au", "relative_intensity": null, "raman_active": false, "kinetic_energy": "La 74%, Se 19%", "motion": "stretches La–Se"}, {"frequency_cm-1": 95, "symmetry": "B1u (∥ c)", "relative_intensity": 15, "raman_active": false, "kinetic_energy": "Se 78%, La 21%", "motion": "stretches La–Se"}, {"frequency_cm-1": 96, "symmetry": "B3g", "relative_intensity": null, "raman_active": true, "kinetic_energy": "La 66%, Se 19%"}, {"frequency_cm-1": 97, "symmetry": "Ag", "relative_intensity": null, "raman_active": true, "kinetic_energy": "Se 59%, Y 35%"}, {"frequency_cm-1": 100, "symmetry": "B3u (∥ a)", "relative_intensity": 1, "raman_active": false, "kinetic_energy": "Se 65%, La 19%, Y 16%"}, {"frequency_cm-1": 114, "symmetry": "B1u (∥ c)", "relative_intensity": 15, "raman_active": false, "kinetic_energy": "Se 63%, Y 28%", "motion": "stretches Y–Se"}, {"frequency_cm-1": 116, "symmetry": "B2g", "relative_intensity": null, "raman_active": true, "kinetic_energy": "Se 88%"}, {"frequency_cm-1": 116, "symmetry": "Ag", "relative_intensity": null, "raman_active": true, "kinetic_energy": "Se 83%", "motion": "stretches Y–Se and La–Se"}, {"frequency_cm-1": 117, "symmetry": "B3u (∥ a)", "relative_intensity": 4, "raman_active": false, "kinetic_energy": "Se 71%, La 25%"}, {"frequency_cm-1": 120, "symmetry": "B2g", "relative_intensity": null, "raman_active": true, "kinetic_energy": "Se 69%, Y 26%"}, {"frequency_cm-1": 126, "symmetry": "B3u (∥ a)", "relative_intensity": 0, "raman_active": false, "kinetic_energy": "Se 60%, La 26%", "motion": "stretches La–Se"}, {"frequency_cm-1": 129, "symmetry": "B1u (∥ c)", "relative_intensity": 5, "raman_active": false, "kinetic_energy": "La 55%, Se 38%", "motion": "stretches La–Se"}, {"frequency_cm-1": 129, "symmetry": "B2u (∥ b)", "relative_intensity": 0, "raman_active": false, "kinetic_energy": "Se 97%"}, {"frequency_cm-1": 134, "symmetry": "Ag", "relative_intensity": null, "raman_active": true, "kinetic_energy": "Se 63%, La 23%"}, {"frequency_cm-1": 136, "symmetry": "B2g", "relative_intensity": null, "raman_active": true, "kinetic_energy": "Se 77%, La 21%"}, {"frequency_cm-1": 138, "symmetry": "Au", "relative_intensity": null, "raman_active": false, "kinetic_energy": "Se 91%"}, {"frequency_cm-1": 140, "symmetry": "Ag", "relative_intensity": null, "raman_active": true, "kinetic_energy": "Se 96%"}, {"frequency_cm-1": 141, "symmetry": "Au", "relative_intensity": null, "raman_active": false, "kinetic_energy": "Se 89%", "motion": "stretches La–Se"}, {"frequency_cm-1": 141, "symmetry": "B3g", "relative_intensity": null, "raman_active": true, "kinetic_energy": "Se 88%", "motion": "stretches La–Se"}, {"frequency_cm-1": 142, "symmetry": "B3u (∥ a)", "relative_intensity": 63, "raman_active": false, "kinetic_energy": "Se 50%, Y 39%", "motion": "stretches Y–Se"}, {"frequency_cm-1": 144, "symmetry": "B1g", "relative_intensity": null, "raman_active": true, "kinetic_energy": "Se 92%"}, {"frequency_cm-1": 144, "symmetry": "B3g", "relative_intensity": null, "raman_active": true, "kinetic_energy": "Se 86%"}, {"frequency_cm-1": 147, "symmetry": "B1u (∥ c)", "relative_intensity": 3, "raman_active": false, "kinetic_energy": "Se 79%, La 16%"}, {"frequency_cm-1": 149, "symmetry": "Ag", "relative_intensity": null, "raman_active": true, "kinetic_energy": "Se 54%, Y 41%", "motion": "stretches Y–Se"}, {"frequency_cm-1": 150, "symmetry": "B2g", "relative_intensity": null, "raman_active": true, "kinetic_energy": "La 48%, Se 43%", "motion": "stretches La–Se"}, {"frequency_cm-1": 154, "symmetry": "B1g", "relative_intensity": null, "raman_active": true, "kinetic_energy": "Se 57%, La 26%, Y 17%", "motion": "stretches La–Se"}, {"frequency_cm-1": 154, "symmetry": "B1u (∥ c)", "relative_intensity": 8, "raman_active": false, "kinetic_energy": "La 54%, Se 28%, Y 18%"}, {"frequency_cm-1": 156, "symmetry": "B2u (∥ b)", "relative_intensity": 1, "raman_active": false, "kinetic_energy": "Se 60%, Y 29%", "motion": "stretches Y–Se and La–Se"}, {"frequency_cm-1": 159, "symmetry": "Au", "relative_intensity": null, "raman_active": false, "kinetic_energy": "Y 53%, Se 46%", "motion": "stretches Y–Se"}, {"frequency_cm-1": 162, "symmetry": "B2g", "relative_intensity": null, "raman_active": true, "kinetic_energy": "Se 55%, Y 40%", "motion": "stretches Y–Se"}, {"frequency_cm-1": 162, "symmetry": "B2u (∥ b)", "relative_intensity": 100, "raman_active": false, "kinetic_energy": "Se 52%, Y 26%, La 22%", "motion": "stretches La–Se"}, {"frequency_cm-1": 165, "symmetry": "Ag", "relative_intensity": null, "raman_active": true, "kinetic_energy": "Se 56%, Y 33%", "motion": "stretches La–Se and Y–Se"}, {"frequency_cm-1": 166, "symmetry": "B3u (∥ a)", "relative_intensity": 0, "raman_active": false, "kinetic_energy": "Se 83%", "motion": "stretches La–Se"}, {"frequency_cm-1": 167, "symmetry": "B3g", "relative_intensity": null, "raman_active": true, "kinetic_energy": "Se 67%, Y 29%", "motion": "stretches Y–Se"}, {"frequency_cm-1": 168, "symmetry": "B1g", "relative_intensity": null, "raman_active": true, "kinetic_energy": "Se 69%, Y 21%", "motion": "stretches Y–Se and La–Se"}, {"frequency_cm-1": 172, "symmetry": "B1u (∥ c)", "relative_intensity": 29, "raman_active": false, "kinetic_energy": "Se 73%, Y 24%", "motion": "stretches Y–Se and La–Se"}, {"frequency_cm-1": 173, "symmetry": "B2g", "relative_intensity": null, "raman_active": true, "kinetic_energy": "Y 48%, Se 38%", "motion": "stretches Y–Se"}, {"frequency_cm-1": 184, "symmetry": "B1u (∥ c)", "relative_intensity": 13, "raman_active": false, "kinetic_energy": "Se 55%, Y 41%", "motion": "stretches Y–Se"}, {"frequency_cm-1": 184, "symmetry": "Ag", "relative_intensity": null, "raman_active": true, "kinetic_energy": "Se 74%, La 17%", "motion": "stretches La–Se"}, {"frequency_cm-1": 189, "symmetry": "B2g", "relative_intensity": null, "raman_active": true, "kinetic_energy": "Se 83%, La 17%", "motion": "stretches La–Se"}, {"frequency_cm-1": 191, "symmetry": "Ag", "relative_intensity": null, "raman_active": true, "kinetic_energy": "Se 62%, Y 34%", "motion": "stretches Y–Se and La–Se"}, {"frequency_cm-1": 192, "symmetry": "B3u (∥ a)", "relative_intensity": 10, "raman_active": false, "kinetic_energy": "Se 89%", "motion": "stretches La–Se"}, {"frequency_cm-1": 203, "symmetry": "B1u (∥ c)", "relative_intensity": 4, "raman_active": false, "kinetic_energy": "Se 75%, Y 19%", "motion": "stretches La–Se and Y–Se"}, {"frequency_cm-1": 208, "symmetry": "B2g", "relative_intensity": null, "raman_active": true, "kinetic_energy": "Se 67%, Y 17%, La 16%", "motion": "stretches La–Se"}, {"frequency_cm-1": 228, "symmetry": "B3u (∥ a)", "relative_intensity": 3, "raman_active": false, "kinetic_energy": "Y 57%, Se 42%", "motion": "stretches Y–Se"}]}, "ground_state": {"method": "r²SCAN+rVV10", "program": "dft", "energy_above_hull_meV_per_atom": 3, "magnetic_order": "none"}, "notes_on_the_results": {"notes": ["The Born charges, as means over directions and each element's atoms, are 4.21 for La, 3.83 for Y and −2.68 for Se. A line's dipole needn't follow from the mean Born charges, since their principal values run from −3.15 to −1.96 for Se.", "The remaining notes are on the crystal's structure and ground state.", "At its size, the gap in r²SCAN+rVV10 is typically 20 to 40% too narrow, by our tests, and can be under half the real one."]}, "run_times": {"this_property": ["r²SCAN+rVV10 finite-difference Γ-point phonons with their ground state (20 atoms, 40 k-points): 4.7 min on 16 vCPUs (Intel Xeon).", "r²SCAN DFPT permittivity and Born charges with their ground state (20 atoms, 40 k-points, further k-points of its own for the field's response): 2.2 min on 16 vCPUs (Intel Xeon).", "Together these used 1.9 vCPU-hours."]}}